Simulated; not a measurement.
{"formula": "AgInP2O7", "space_group": "P2_1/c", "property": "orbital make-up of the electronic states", "method": {"name": "r²SCAN, with Löwdin's projections of the states", "program": "our DFT code", "known_error": "In our tests on 61 crystals, our DFT code and VASP agreed within 0.05 eV on a centre and 1 point on a share nine times in ten, but another choice of orbitals often changes a share by 10 to 60% of itself, and typically moves a centre by 0.1 eV, or by 0.3 for an early metal's d and 0.7 for a metal's p."}, "notes": ["Our DFT code projects the states on free atoms' orbitals, made orthogonal by Löwdin's method, and our own script averages over energy, so counts and shares are approximate.", "A shell's centre is the mean energy of the middle 80% of its filled states, over all its element's atoms, and its marks are the means around their 10% and 90% points. Its count includes its share of the bonds, so a formally empty shell has one too.", "What a shell has below the lowest energy that is counted, as in the 2s bands of N, O and F, is left out, so its count can be short.", "Energies are from the valence-band top, and states are counted down to −12 eV, or −17 for In 5s. A shell may have gaps between its marks, so its centre is a mean and needn't be a level. Weight in a distant band can pull a mark far out, and the centre too.", "The shares of the highest filled and the lowest empty state are means over any states that are degenerate with them. Those within 0.3 eV can differ, since a flatter band nearby can outweigh that state.", "These states are calculated without spin–orbit coupling, which would split In 5p.", "The remaining notes are on the crystal's structure and ground state.", "r²SCAN puts Cu's and Ag's filled d levels too high, so such a compound's gap is typically 0.8 to 1.5 eV too narrow, and can close."], "caution": "Some of these results are doubtful; see the notes after them.", "structure": {"cell": {"a": 7.504, "b": 8.302, "c": 9.859, "beta": 111.93}, "sites": [["Ag", "4e", 0.2021, 0.0293, 0.1895], ["In", "4e", 0.2453, 0.0041, 0.7461], ["P", "4e", 0.1769, 0.7114, 0.9484], ["P", "4e", 0.4216, 0.2476, 0.0376], ["O", "4e", 0.0439, 0.5889, 0.8465], ["O", "4e", 0.1347, 0.6145, 0.3939], ["O", "4e", 0.1941, 0.7032, 0.1065], ["O", "4e", 0.3251, 0.2156, 0.8751], ["O", "4e", 0.309, 0.1334, 0.5877], ["O", "4e", 0.3785, 0.6627, 0.9368], ["O", "4e", 0.471, 0.0936, 0.1305]], "relaxed_in": "r²SCAN", "starting_structure": "a measured one from the Crystallography Open Database"}, "values": {"filled_shells": {"Ag 4d": {"electrons_per_atom": 9.9, "centre_eV": -0.85, "lower_mark_eV": -2.5, "upper_mark_eV": -0.2}, "In 5s": {"electrons_per_atom": 0.5, "centre_eV": -7.27, "lower_mark_eV": -9.0, "upper_mark_eV": -3.7}, "In 5p": {"electrons_per_atom": 0.8, "centre_eV": -5.55, "lower_mark_eV": -7.8, "upper_mark_eV": -2.7}, "P 3p": {"electrons_per_atom": 1.1, "centre_eV": -5.96, "lower_mark_eV": -9.5, "upper_mark_eV": -3.1}, "O 2p": {"electrons_per_atom": 5.0, "centre_eV": -3.61, "lower_mark_eV": -7.3, "upper_mark_eV": -1.3}}, "shares_within_0.3_eV_of_the_valence_band_top_percent": {"Ag 4d": 69, "O 2p": 27, "the rest": 3}, "shares_within_0.3_eV_of_the_conduction_band_bottom_percent": {"In 5s": 21, "O 2p": 4, "In 5p": 1, "Ag 4d": 1, "P 3p": 1, "the rest": 73}, "shares_of_the_highest_filled_state_percent": {"Ag 4d": 63, "O 2p": 34, "the rest": 3}, "shares_of_the_lowest_empty_state_percent": {"In 5s": 21, "O 2p": 2, "Ag 4d": 1, "the rest": 75}}, "ground_state": {"method": "r²SCAN", "program": "our DFT code", "energy_above_hull_meV_per_atom": 0, "magnetic_order": "none"}, "notes_on_the_results": {"notes": ["The rest of the states lies in shells that aren't named, such as most elements' outer s, or in no orbital, as between the atoms. At the conduction-band bottom it is so large that the named shells are a poor description. Most metals' empty p shells aren't projected on, so their neighbours' counts and shares take in part of that weight."]}, "run_times": {"this_property": ["Our DFT code, r²SCAN single point with density of states (44 atoms, 36 k-points, 336-point k-mesh for the density of states): 1.7 min on 16 vCPUs (AMD EPYC)."]}}